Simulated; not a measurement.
{"formula": "Rb4Nb2OS10", "space_group": "Pca2_1", "property": "relaxed structure and formation energy", "method": {"name": "r²SCAN+rVV10", "program": "dft"}, "notes": ["A learned potential took the relaxation's first steps, and DFT finished it. No distortion of lower symmetry was looked for, except any that an order of spins or orbitals brings, so the crystal may be unstable against one.", "The hull is built from a list of measured and predicted phases of these elements, in the same method. Most of those were relaxed by a learned potential and then loosely by DFT, which in a few left the potential's cell as it was.", "In our tests the cohesive energies of 22 transition metals missed by 0.4 eV per atom on average, and a compound carries its elements' errors in proportion.", "A label such as Rb1 counts that element's sites, in the structure's order.", "The formation energy is relative to bcc Rb, bcc Nb, O₂ molecules and orthorhombic S₈.", "Our list of phases has no other structure of this formula, so none was compared.", "The gap in r²SCAN+rVV10 is typically 20 to 30% too narrow, by our tests."], "structure": {"cell": {"a": 12.859, "b": 7.755, "c": 17.986}, "sites": [["Rb", "4a", 0.0594, 0.2071, 0], ["Rb", "4a", 0.0947, 0.143, 0.2962], ["Rb", "4a", 0.2373, 0.6601, 0.367], ["Rb", "4a", 0.2359, 0.8181, 0.137], ["Nb", "4a", 0.0429, 0.2601, 0.7295], ["Nb", "4a", 0.1057, 0.2217, 0.5388], ["O", "4a", 0.0769, 0.7687, 0.2746], ["S", "4a", 0.009, 0.5383, 0.1278], ["S", "4a", 0.0159, 0.0338, 0.6324], ["S", "4a", 0.0418, 0.4113, 0.4358], ["S", "4a", 0.0671, 0.5745, 0.7174], ["S", "4a", 0.0671, 0.7553, 0.9818], ["S", "4a", 0.1526, 0.0327, 0.7883], ["S", "4a", 0.1635, 0.2738, 0.8375], ["S", "4a", 0.1808, 0.0075, 0.4732], ["S", "4a", 0.2357, 0.2615, 0.6409], ["S", "4a", 0.2412, 0.4375, 0.5545]], "relaxed_in": "r²SCAN+rVV10", "before_relaxation": {"source": "a calculated one from the Materials Project", "space_group": "Pca2_1", "cell": {"a": 13.235, "b": 7.965, "c": 18.478}, "sites": [["Rb", "4a", 0.0629, 0.2092, 0], ["Rb", "4a", 0.0937, 0.1471, 0.2955], ["Rb", "4a", 0.2339, 0.6663, 0.3677], ["Rb", "4a", 0.239, 0.8158, 0.1343], ["Nb", "4a", 0.0409, 0.2579, 0.7274], ["Nb", "4a", 0.1028, 0.2189, 0.5397], ["O", "4a", 0.077, 0.7714, 0.2738], ["S", "4a", 0.0093, 0.5465, 0.1274], ["S", "4a", 0.0135, 0.0367, 0.6315], ["S", "4a", 0.0403, 0.4056, 0.4387], ["S", "4a", 0.0642, 0.5658, 0.7147], ["S", "4a", 0.0667, 0.7528, 0.985], ["S", "4a", 0.1521, 0.0386, 0.7833], ["S", "4a", 0.1602, 0.2721, 0.8335], ["S", "4a", 0.1746, 0.0089, 0.4741], ["S", "4a", 0.2281, 0.2565, 0.6402], ["S", "4a", 0.2369, 0.429, 0.5562]]}}, "values": {"formation_energy_eV_per_atom": -1.24, "energy_above_hull_meV_per_atom": 1, "cohesive_energy_eV_per_atom": 4.21, "band_gap_eV": 1.8, "gap_is_direct": true, "least_direct_gap_eV": 1.8, "density_g_per_cm3": 3.2, "volume_Å3_per_atom": 26.38, "magnetic_order": "none", "dimensions_of_bonding": 3, "is_polar": true, "nearest_neighbours_Å": {"Nb–O": 1.76, "S–S": 2.07, "Nb–S": 2.25, "Rb–O": 2.78, "Rb–S": 3.18}, "neighbours": {"Rb1": "9 S at 3.18 to 3.71 Å [2 more S at 4.21 to 4.26 Å]", "Rb2": "1 O at 2.94 Å and 8 S at 3.33 to 3.66 Å [1 more S at 4.01 Å]", "Rb3": "1 O at 2.78 Å and 7 S at 3.30 to 3.79 Å [1 more S at 4.14 Å]", "Rb4": "1 O at 3.23 Å and 9 S at 3.32 to 3.64 Å [1 more S at 4.33 Å]", "Nb1": "1 O at 1.76 Å and 6 S (5 at 2.47 to 2.50 and 1 at 2.95 Å) [distorted NbOS₆ pentagonal bipyramid]", "Nb2": "7 S (6 at 2.25 to 2.51 and 1 at 2.86 Å) [distorted NbS₇ pentagonal bipyramid]", "O": "1 Nb at 1.76 Å and 3 Rb (1 at 2.78, 1 at 2.94 and 1 at 3.23 Å)", "S1": "1 S at 2.08 Å, 2 Nb at 2.50 and 2.86 Å and 2 Rb at 3.51 and 3.64 Å", "S2": "2 Nb at 2.50 and 2.51 Å (90° apart) and 4 Rb at 3.18 to 3.60 Å", "S3, S4, S5 and S7": "1 S at 2.07 to 2.08 Å, 1 Nb at 2.45 to 2.50 Å (S–S–Nb 64 to 66°) and 3 Rb at 3.26 to 3.74 Å", "S6": "1 S at 2.07 Å, 1 Nb at 2.49 Å (S–S–Nb 65°) and 4 Rb at 3.36 to 3.52 Å", "S8": "1 Nb at 2.25 Å and 5 Rb at 3.38 to 3.71 Å", "S9": "1 S at 2.07 Å, 2 Nb at 2.50 and 2.95 Å and 3 Rb (1 at 3.46, 1 at 3.66 and 1 at 3.68 Å)", "S10": "1 S at 2.07 Å, 1 Nb at 2.43 Å (S–S–Nb 67°) and 3 Rb (1 at 3.27, 1 at 3.32 and 1 at 3.79 Å)"}, "shortest_distances_of_other_pairs_Å": {"Nb–Nb": 3.54, "Rb–Nb": 3.79}, "lowest_mixture_of_other_formulas": [{"formula": "Rb3Nb2S11", "space_group": "C2/c", "share_of_atoms": 0.524, "formation_energy_eV_per_atom": -1.01, "structure_is_by_analogy": true}, {"formula": "Rb3NbS4", "space_group": "Pnma", "share_of_atoms": 0.236, "formation_energy_eV_per_atom": -1.472, "structure_is_from": "the Materials Project"}, {"formula": "Rb2S5", "space_group": "P2_12_12_1", "share_of_atoms": 0.154, "formation_energy_eV_per_atom": -0.74, "structure_is_from": "the Materials Project"}, {"formula": "RbNb5O13", "space_group": "Pbcm", "share_of_atoms": 0.086, "formation_energy_eV_per_atom": -2.911, "structure_is_by_analogy": true}], "energy_above_that_mixture_meV_per_atom": 1}, "notes_on_the_results": {"notes": ["Through its 1 O and 6 S, Nb1 shares a face with 1 Nb. Through its 7 S, Nb2 shares a face with 1 Nb. That count leaves out Rb.", "The Rb₃Nb₂S₁₁ in the mixture lies 3 meV per atom below a measured form, which is in space group P2_1/c (COD 1535160).", "The relaxed crystal is itself among the listed phases, one from the Materials Project, and the Materials Project or the COD lists a sample in its space group.", "No moments survive from a start with parallel spins.", "The band gap is direct, at the zone-boundary point k = (0, 0.5, 0). Here k is in the reciprocal axes of the conventional cell."], "on_the_method": {"known_error": "On compounds with a large volume per atom in our tests, it missed measured formation enthalpies by 0.06 eV per atom and volumes by 1.7% on average. Its competing phases and elements may have used any of our builds. Put on one zero, their energies agreed within 0.13 meV per atom in nine of ten, but about one magnetic run in fifty ended in another state."}}, "run_times": {"relaxation_and_ground_state": ["The learned potential PET-MAD, first guess at the structure, which DFT may not use (68 atoms): 11 s on 4 vCPUs (Intel Xeon).", "r²SCAN+rVV10 single point, 2 runs (68 atoms): 54 s (6 k-points, spin-polarised) and 62 s (45 k-points) on 16 vCPUs (Intel Xeon).", "r²SCAN+rVV10 relaxation (68 atoms, 6 k-points, 8 steps): 38 s on 16 vCPUs (Intel Xeon).", "r²SCAN+rVV10 single point with band energies, 2 runs (68 atoms, 6 k-points): 95 s (bands at 28 k-points) and 1.9 min (bands at 19 k-points) on 16 vCPUs (Intel Xeon).", "Together these used 98 vCPU-minutes."]}}